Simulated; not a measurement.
{"formula": "Ga3Al", "space_group": "I4/mmm", "property": "optical response and colour of a metal", "method": {"name": "r²SCAN", "program": "dft", "known_error": "In our tests on 21 metals, its reflectance near 633 nm missed the measured one by 4 percentage points in the median, but by 19 to 28 in copper, TiN and AuAl₂, and in an earlier test by 38 in VN."}, "notes": ["The spectrum is that of independent particles, without local fields or spin–orbit coupling. The free electrons' damping isn't calculated, but taken as 0.1 eV. The transitions between bands are smeared by 0.1 eV, and their lifetimes, which would smooth peaks and dips, are left out.", "A reflectance is a flat surface's at normal incidence, and the colour is that of its mirror reflection in daylight. They and ε are means over polarisations. The film is free-standing and has that mean ε, and the sunlight is AM1.5G. The sphere is far smaller than the wavelength, and a value for a range is a mean over photon energy.", "The lowest plasmon is taken as the first energy at which ε₁ rises through zero with an ε₂ under 2, or under 5 if that zero is sharp. The strongest peak of energy loss can lie far higher. Over 8 eV ε₁ often grazes zero, so the plasmon can be many eV wide, and another zero could have counted. Its energy hasn't been tested against measurement."], "structure": {"cell": {"a": 3.971, "c": 8.714}, "sites": [["Ga", "2a", 0, 0, 0], ["Ga", "4d", 0, 0.5, 0.25], ["Al", "2b", 0, 0, 0.5]], "relaxed_in": "r²SCAN", "starting_structure": "a calculated one from the Open Quantum Materials Database"}, "values": {"unscreened_plasma_energy_of_free_electrons_eV": 12.33, "least_unscreened_plasma_energy_over_polarisations_eV": 11.85, "polarisation_of_plasmon_and_onset": "along c", "lowest_plasmon_eV": 14.14, "interband_onset_eV": null, "reflectance_percent": {"450 nm": 94, "550 nm": 94, "633 nm": 94, "650 nm": 94}, "permittivity_at_633_nm": {"ε1": -64, "ε2": 18}, "interband_ε2": {"0.5 eV": 165, "0.75 eV": 99, "1 eV": 78, "1.25 eV": 54, "1.5 eV": 43, "2 eV": 15, "3 eV": 4.0, "5 eV": 0.78}, "plasmonic_quality_−ε1/ε2_at_633_nm": 3.6, "colour_CIELAB": {"L*": 98, "a*": 0, "b*": 0, "C*": 0}, "sunlight_absorbed_by_an_opaque_piece_percent": 7, "daylight_through_a_10_nm_film_percent": 8, "width_of_hyperbolic_range_eV": 0.0, "absorption_of_a_small_sphere_in_water_um2_per_um3": {"400 to 700 nm": 1.6, "700 to 1350 nm": 0.54}, "mean_interband_ε2_from_800_to_2500_nm": 83}, "ground_state": {"method": "r²SCAN", "program": "dft", "energy_above_hull_meV_per_atom": 128, "magnetic_order": "none"}, "notes_on_the_results": {"notes": ["The free electrons' plasma energy is 12.33 eV (11.9 across c and 13.2 along c). The plasmon is given for light polarised along c, where the crystal conducts best. With the transitions between bands, the lowest plasmon lies at 14.14 eV, where that polarisation's ε₁ rises through zero and ε₂, with the free electrons' part, is 0.03.", "For light polarised along c, the ε₂ of the transitions between bands is already over 1 at 0.3 eV, the lowest energy that is looked at, so no onset is given. But it falls under 1 higher up. Counting only energies below 5 eV, it stays there longest from 3.73 eV, and that stretch lasts up to 20 eV, as far as is looked. A clear window, in which it stays under 1 just above the plasmon, is looked for only where the plasmon lies under 5 eV.", "At 633 nm, depending on the polarisation, it reflects 92% across c and 97% along c, a contrast of 4 points by the unrounded values.", "The absorption of a small sphere of it in water has no strong, clear peak between 0.5 and 5 eV, but rises to 15 μm² per μm³ by 5 eV. The sphere's plasmon needs ε₁ near −3.5 and a small ε₂."]}, "run_times": {"this_property": ["r²SCAN single point with independent-particle optics (4 atoms, 864 k-points, 45 bands, k·p interpolation between the k-points): 40 s on 4 vCPUs (Intel Xeon)."]}}